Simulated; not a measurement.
{"subject": "Segregation of Ru to the coincidence interface of Cu(111) with Ta-terminated WC-type TaN(0001)", "series": ["Guests at the coincidence interface of Cu(111) with Ta-terminated WC-type TaN(0001), in which the guest changes", "Ru at the interfaces of Cu (fcc), in which the other material or the faces that meet changes"], "method": "Plane-wave PAW r²SCAN, at a cutoff of 510 eV, with no spin–orbit coupling, zero-point energy or entropy. The periodic cell has 147 sites and one guest for every 0.66 nm² of the interface, 8.8 Å from its images. Its size is fixed, and its second interface, whose atoms are held, is 14.7 Å away across the Cu. The learned potential PET-MAD proposed forms at the interface from 19 starts. r²SCAN relaxed 6 of those forms, mostly the likeliest to be lowest. The perfect crystal, in a cell of 108 sites, was searched likewise. The starts had the guest both on sites and in holes, and an atom that it replaces goes to the perfect crystal. A guest beside a vacancy wasn't tried, and a large one may lie lower there. Nor was it tried on the sites of the TaN or inside that, where it may lie lower. Relaxations ran to 0.015 eV/Å, looser than the program's default, on 6 k-points with a Gaussian smearing of 0.25 eV. Each energy is a single point on 33 k-points, at a smearing of 0.15 eV, with a search for lower electronic states, extrapolated to no smearing. In those the program solves a few k-points and interpolates to the rest, which isn't its default, and the search's trials take a coarser mesh. The other cells' meshes are about as dense. The other methods are such single points on r²SCAN's lowest structures, scaled to their own volume of Cu: PBEsol (480 eV, lengths × 0.9964) and RPBE (480 eV, lengths × 1.0269). Neighbours are an element's atoms up to 1.25 times as far as its nearest. A segregation energy is a form's energy less that of the guest's lowest form in the perfect crystal, so a negative one means that the interface binds it. Whether the guest would dissolve or precipitate isn't tested.", "known_errors": "In our tests on 6 cases at interfaces, twice the area moved the lowest segregation energy by 0.04 eV on average (8% of the mean size, and at most 0.11 eV), and the change in the work of separation by 0.07 eV on average (8% of the mean size, and at most 0.18 eV). Harder searches on other potentials found a form over 0.05 eV lower, in the bulk or at the interface, in none of 20 random cases, and on the faces in 4 of 20. None of those tests had a compound wire or SiO2. ", "lab_check": "Too few measurements could be compared to pass or fail our segregation energies at interfaces. Against the only one, a loosely measured enthalpy at Al's interface with Al₂O₃, r²SCAN bound the guest too weakly, by 57% of the measured size.", "clean_interface": {"method": "r²SCAN", "surface_cells_of_wire_and_partner": [4, 3], "angle_between_their_shortest_lattice_vectors_deg": 30.0, "wire_strain_percent": 0, "partner_principal_strains_percent": [-0.6, -0.6], "wire_thickness_A": 14.7, "partner_thickness_A": 11.0, "wire_atoms_in_a_full_layer": 12, "wire_atoms_added_at_the_interface": 0, "wires_outer_layers": [{"atoms": 12, "spacing_from_the_partners_first_layer_A": 2.31}], "pairs_across_the_interface": {"Cu-N": {"shortest_A": 3.84}, "Cu-Ta": {"shortest_A": 2.54, "within_3.62_A": {"pairs_per_nm2": 54.2, "mean_A": 2.9}}}, "work_of_separation_J_m2": 3.86, "work_of_parting_one_layer_within_the_wire_J_m2": 3.1, "found_by": "learned potentials' searches over translations and the number of the wire's atoms, with the lowest forms relaxed in r²SCAN. The orientation and termination were chosen, and the interface was kept sharp."}, "in_the_perfect_crystal": [{"form": "in place of Cu", "r²SCAN": {"site_without_the_guest": {"neighbours": "12 Cu at a mean 2.53 Å", "Voronoi_volume_A3": 11.4}, "guest_to_neighbours_A": {"Cu": [2.55, 2.55, 2.56, 2.56, 2.56, 2.56, 2.56, 2.56, 2.56, 2.56, 2.56, 2.56]}, "guest_Voronoi_volume_A3": 11.8, "largest_move_of_the_host_A": 0.03, "guest_Bader_charge_e": -0.25}}], "at_the_interface": [{"form": "in place of Cu, 1.2 Å from the plane (the roomiest site)", "such_places_per_nm2": 13.55, "r²SCAN": {"site_without_the_guest": {"neighbours": "9 Cu at a mean 2.54 Å and 3 Ta at a mean 2.93 Å", "Voronoi_volume_A3": 12.6}, "guest_to_neighbours_A": {"Cu": [2.43, 2.56, 2.6, 2.62, 2.63, 2.63, 2.69, 2.73, 2.79], "Ta": [2.44, 2.88, 2.94]}, "guest_Voronoi_volume_A3": 13.1, "largest_move_of_the_host_A": 0.19, "guest_Bader_charge_e": -0.62, "segregation_energy_eV": -1.05}}, {"form": "in place of Cu, 1.1 Å from the plane", "such_places_per_nm2": 4.52, "r²SCAN": {"site_without_the_guest": {"neighbours": "9 Cu at a mean 2.54 Å and 3 Ta at a mean 2.82 Å", "Voronoi_volume_A3": 12.3}, "guest_off_that_site_A": 0.47, "guest_to_neighbours_A": {"Cu": [2.49, 2.5, 2.51, 2.62, 2.63, 2.7, 2.72, 2.76, 2.8], "Ta": [2.57, 2.58, 2.96]}, "guest_Voronoi_volume_A3": 13.1, "largest_move_of_the_host_A": 0.56, "guest_Bader_charge_e": -0.73, "segregation_energy_eV": -0.53}}, {"form": "in place of Cu, 3.2 Å from the plane (the tightest site)", "such_places_per_nm2": 4.52, "r²SCAN": {"site_without_the_guest": {"neighbours": "12 Cu at a mean 2.53 Å", "Voronoi_volume_A3": 11.5}, "guest_to_neighbours_A": {"Cu": [2.53, 2.53, 2.53, 2.56, 2.56, 2.56, 2.57, 2.57, 2.57, 2.58, 2.58, 2.58]}, "guest_Voronoi_volume_A3": 11.8, "largest_move_of_the_host_A": 0.04, "guest_Bader_charge_e": -0.25, "segregation_energy_eV": -0.1}}, {"form": "in place of Cu, 3.2 Å from the plane", "such_places_per_nm2": 13.55, "r²SCAN": {"site_without_the_guest": {"neighbours": "12 Cu at a mean 2.53 Å", "Voronoi_volume_A3": 11.5}, "guest_to_neighbours_A": {"Cu": [2.53, 2.54, 2.54, 2.54, 2.55, 2.55, 2.56, 2.56, 2.56, 2.58, 2.6, 2.61]}, "guest_Voronoi_volume_A3": 11.9, "largest_move_of_the_host_A": 0.12, "guest_Bader_charge_e": -0.25, "segregation_energy_eV": 0.06}}, {"form": "near a site of Cu, whose atom it has pushed into a hole, 0.9 Å from the plane", "such_places_per_nm2": 13.55, "r²SCAN": {"site_without_the_guest": {"neighbours": "9 Cu at a mean 2.54 Å and 3 Ta at a mean 2.93 Å", "Voronoi_volume_A3": 12.6}, "guest_off_that_site_A": 0.79, "guest_to_neighbours_A": {"Cu": [2.37, 2.43, 2.45, 2.51, 2.6, 2.64, 2.66, 2.84], "Ta": [2.53, 2.6, 3.08]}, "guest_Voronoi_volume_A3": 12.7, "largest_move_of_the_host_but_for_the_pushed_atom_A": 0.96, "guest_Bader_charge_e": -0.64, "segregation_energy_eV": 0.29}}], "lowest_form": {"segregation_energy_eV": {"r²SCAN": -1.05, "PBEsol": -1.02, "RPBE": -1.02}, "agreement": "The methods agree on the sign. In r²SCAN, PBEsol and RPBE the interface binds the guest. They span 0.03 eV, or 3% of the largest."}, "cohesion": {"method": "The cell is parted between its two materials by 13 Å of vacuum, with a dipole correction, and relaxed. The change in the work of separation is the guest's energy on the faces less that in its lowest form at the interface (Rice and Wang's measure), so a positive one strengthens it and a negative one embrittles it. This is ideal brittle parting, with no plasticity, and it matters only as far as the guest gathers there. r²SCAN relaxed 5 of the potential's forms on the faces. The two materials stay joined at the cell's second interface.", "lab_check": "This sort missed its lab check, of the sign of a guest's effect on adhesion. With the guest in the lowest form that counted on either face, r²SCAN (in some cases r²SCAN+rVV10) had the right sign in 12 of 13 cases where it lowers a measured adhesion, and in 6 of 11 where it raises one (3 of 11 before we found values on oxides' faces unsound, and stopped counting them). With the guest kept on the wire's face those were 9 of 13 and 9 of 11. Most of the measurements are loose, and a bare face can be far more reactive than a real one.", "doubts": ["Some of these results are doubtful; see the notes after them."], "with_the_guest_on_the_face_of_the_wire": {"form": "in place of Cu, 2.0 Å beneath the outermost plane of the face of Cu", "r²SCAN": {"site_without_the_guest": {"neighbours": "12 Cu at a mean 2.52 Å", "Voronoi_volume_A3": 11.3}, "guest_to_neighbours_A": {"Cu": [2.52, 2.52, 2.52, 2.56, 2.56, 2.56, 2.56, 2.56, 2.56, 2.57, 2.58, 2.58]}, "guest_Voronoi_volume_A3": 11.8, "largest_move_of_the_host_A": 0.07, "guest_Bader_charge_e": -0.22, "change_in_work_function_eV": 0.0, "segregation_energy_eV": 0.15}, "change_in_work_of_separation_eV_per_guest": {"r²SCAN": 1.19, "PBEsol": 1.17, "RPBE": 1.15}, "at_this_coverage": {"r²SCAN": {"J_m2": 0.29, "percent_of_the_clean_work": 7.4}}, "agreement": "The methods agree on the sign. In r²SCAN, PBEsol and RPBE it raises the work of this parting, which isn't the easiest. They span 0.04 eV, or 3% of the largest."}, "with_the_guest_on_the_face_of_the_other_material": {"form": "added, 1.9 Å beyond the outermost plane of the face of TaN", "r²SCAN": {"guest_to_neighbours_A": {"Ta": [2.48, 2.48, 2.49], "N": [3.31]}, "largest_move_of_the_host_A": 0.04, "guest_Bader_charge_e": -0.88, "change_in_work_function_eV": -0.66, "segregation_energy_eV": -1.44}, "change_in_work_of_separation_eV_per_guest": {"r²SCAN": -0.39, "PBEsol": -0.08}, "at_this_coverage": {"r²SCAN": {"J_m2": -0.09, "percent_of_the_clean_work": -2.4}}}, "notes_on_the_results": {"doubts": ["In r²SCAN, on the faces, the cell without the guest is magnetic, which may be an artefact.", "The clean Cu parts more easily within itself, so this isn't where the joint would break, and its own atoms may also gain by staying on the other face."]}}, "structure": {"about": "The lowest form at the interface, relaxed in r²SCAN, in Å, from the guest outwards. The interface is normal to z.", "cell": [[7.585, 4.379, 0.0], [-7.585, 4.379, 0.0], [0.0, 0.0, 25.724]], "atoms": "Ru 0.00 0.00 0.00; Cu 1.23 2.09 -0.15; Ta -0.53 -1.06 2.13; Cu -1.53 2.04 -0.21; Cu 2.57 -0.32 -0.24; Cu -2.58 -0.33 -0.25; Cu 1.22 0.54 -2.27; Cu 1.03 -2.41 -0.21; Cu -1.36 0.53 -2.26; Cu -1.35 -2.36 -0.16; Cu -0.11 -1.62 -2.27; Ta -0.50 1.89 2.11; Ta 1.99 0.45 2.11; Cu -0.11 2.68 -2.29; N 0.32 0.43 3.58; Cu 2.42 -1.70 -2.28; Ta -3.06 0.47 2.11; Ta 2.04 -2.48 2.12; Cu -2.63 -1.70 -2.30; Cu -0.02 4.06 -0.24; Cu 3.57 2.00 -0.22; Cu 2.42 2.75 -2.29; N -2.22 -1.01 3.60; Cu -3.89 1.99 -0.16; N 0.34 -2.49 3.60; Cu 3.72 0.54 -2.30; Cu -2.66 2.76 -2.28; Ta -3.03 -2.50 2.12; Ta -0.54 -3.93 2.12; Cu -0.09 1.24 -4.33; Cu -3.87 0.54 -2.29; Cu 1.17 -0.94 -4.34; N -2.20 1.90 3.59; Cu -1.36 -0.94 -4.34; N 2.85 -1.01 3.59; N 0.32 3.36 3.59; N 2.86 1.90 3.59; Cu 5.05 -0.03 -0.17; Cu -5.08 -0.06 -0.18; Ta 4.53 -1.03 2.13; Cu 2.44 1.25 -4.35; Ta -0.52 -1.02 5.02; Cu -2.62 1.25 -4.34; Cu -0.09 -3.12 -4.34; Ta -0.52 1.90 5.01; Ta 2.01 0.44 5.01; Cu 1.16 3.44 -4.35; Cu -1.36 3.44 -4.34; Cu 3.69 -0.94 -4.35; Ta -3.04 0.44 5.01; Cu -3.88 -0.94 -4.34; Ta 2.01 -2.48 5.01; N -4.73 0.44 3.59; Ta -5.58 -1.03 2.13; Ta -3.05 -2.48 5.02; Ta -0.52 -3.94 5.02; Cu -0.10 -0.23 -6.41; N 5.38 0.44 3.59; N 0.33 0.45 6.46; Cu 6.27 0.54 -2.27; Cu 4.97 1.24 -4.35; Cu 1.17 1.96 -6.41; Cu -6.41 0.52 -2.29; Cu -1.35 1.96 -6.40; Ta 4.54 -1.02 5.02; Cu -5.15 1.24 -4.35; Cu 2.43 -0.23 -6.41; N -2.20 -1.01 6.46; Cu -2.62 -0.23 -6.41; N 0.33 -2.48 6.46; Cu 1.17 -2.42 -6.41; Cu -1.36 -2.42 -6.41; N -2.20 1.90 6.46; N 2.85 -1.01 6.46; N 0.33 3.36 6.46; N 2.86 1.90 6.46; Ta -5.57 -1.02 5.02; Cu -0.10 4.15 -6.41; Cu 3.70 1.96 -6.41; Cu -3.89 1.96 -6.41; Ta -0.52 -1.01 7.91; N -4.73 0.45 6.46; Cu 4.96 -0.23 -6.41; Ta -0.52 1.91 7.91; Ta 2.01 0.45 7.91; Cu -5.15 -0.23 -6.41; N 5.38 0.44 6.46; Ta -3.04 0.45 7.91; Ta 2.01 -2.47 7.91; Cu 1.16 0.48 -8.47; Cu -1.36 0.49 -8.47; Cu -0.09 -1.71 -8.47; Ta -3.04 -2.47 7.91; Ta -0.52 -3.93 7.91; Cu -0.09 2.68 -8.47; Cu 2.43 -1.70 -8.47; Cu -2.62 -1.70 -8.47; Ta 4.54 -1.01 7.91; Cu 2.43 2.67 -8.47; Cu -2.62 2.67 -8.47; Cu 3.70 0.48 -8.47; Cu -3.90 0.48 -8.47; N 0.33 0.44 9.33; N -2.20 -1.01 9.33; N 0.33 -2.47 9.33; Ta -5.57 -1.01 7.91; N -2.19 1.91 9.33; N 2.85 -1.01 9.33; N 0.33 3.37 9.33; N 2.86 1.91 9.33; N -4.73 0.44 9.33; Cu 6.21 0.48 -8.47; Cu -0.11 1.24 -10.53; Cu -6.42 0.48 -8.47; Cu 1.17 -0.99 -10.54; Cu -1.32 -1.00 -10.53; N 5.38 0.44 9.33; Cu 2.41 1.17 -10.53; Ta -0.53 -1.03 10.80; Cu -2.65 1.17 -10.53; Ta -0.49 1.91 10.80; Ta 2.00 0.47 10.80; Cu -0.12 -3.21 -10.53; Cu 1.21 3.38 -10.53; Cu -1.36 3.39 -10.54; Cu 3.74 -1.00 -10.53; Ta -3.06 0.47 10.80; Ta 2.04 -2.47 10.80; Cu -3.89 -0.99 -10.54; Ta -3.02 -2.47 10.80; Ta -0.53 -3.91 10.80; Cu 4.95 1.24 -10.53; Ta 4.53 -1.03 10.80; Cu -5.17 1.24 -10.53; Ta -5.58 -1.03 10.80; Cu 0.00 -0.13 -12.61; Cu 1.17 1.91 -12.64; Cu -1.53 1.91 -12.61; Cu 2.52 -0.43 -12.61; Cu -2.54 -0.43 -12.61; Cu 1.00 -2.47 -12.61; Cu -1.36 -2.47 -12.64; Cu -0.01 3.95 -12.61; Cu 3.53 1.91 -12.61; Cu -3.89 1.91 -12.64; Cu 5.05 -0.13 -12.61; Cu -5.06 -0.13 -12.61"}, "run_times": ["relaxations with the learned potential PET-MAD, which propose the guest's sites, 3 runs (108 to 147 atoms): 127 to 247 s each on 16 vCPUs (AMD EPYC).", "r²SCAN relaxation, 3 runs (108 atoms): 95 to 492 s each on 8 vCPUs (AMD EPYC).", "r²SCAN relaxation, in which at least one calculation stopped for want of memory, 6 runs: 510 to 2,107 s each on 8 vCPUs (AMD EPYC, Intel Xeon).", "r²SCAN relaxation, 11 runs (109 to 148 atoms): 289 to 1,542 s each on 16 vCPUs (AMD EPYC, Intel Xeon).", "r²SCAN single point, with a search for lower electronic states, in the DFT code, 9 runs (108 to 148 atoms): 36 to 220 s each on one H200.", "r²SCAN single point, with a search for lower electronic states, in the DFT code (108 atoms): 1,008 s on 16 vCPUs (AMD EPYC).", "PBEsol stresses of the perfect crystal, for its lattice, in the DFT code (1 atoms): 4 s on 16 vCPUs (AMD EPYC).", "PBEsol single point, with a search for lower electronic states, in the DFT code, 6 runs (108 to 147 atoms): 22 to 85 s each on one H200.", "RPBE stresses of the perfect crystal, for its lattice, in the DFT code (1 atoms): 5 s on 16 vCPUs (AMD EPYC).", "RPBE single point, with a search for lower electronic states, in the DFT code, 5 runs (108 to 147 atoms): 26 to 91 s each on one H200.", "RPBE single point, with a search for lower electronic states, in the DFT code, 2 runs (108 to 148 atoms): 30 to 47 s each on one H100.", "r²SCAN relaxation, in which at least one calculation stopped for want of memory, 3 runs: 677 to 1,399 s each on 16 vCPUs (AMD EPYC, Intel Xeon).", "r²SCAN relaxation, 3 runs (147 to 148 atoms): 439 to 1,753 s each on 32 vCPUs (AMD EPYC, Intel Xeon).", "r²SCAN relaxation, 5 runs (147 atoms): 14 to 52 s each on one H200.", "r²SCAN single point, with a search for lower electronic states, in the DFT code (147 atoms): 703 s on 32 vCPUs (Intel Xeon).", "PBEsol single point, with a search for lower electronic states, in the DFT code (147 atoms): 542 s on 16 vCPUs (AMD EPYC).", "RPBE single point, with a search for lower electronic states, in the DFT code (147 atoms): 888 s on 16 vCPUs (AMD EPYC).", "r²SCAN single point, with a search for lower electronic states, in the DFT code, in which at least one calculation stopped for want of memory (147 atoms): 4,611 s on 16 vCPUs (AMD EPYC).", "r²SCAN single point, with a search for lower electronic states, in the DFT code (148 atoms): 78 s on one H100.", "PBEsol single point, with a search for lower electronic states, in the DFT code (148 atoms): 43 s on one H100."]}